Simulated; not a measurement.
{"formula": "ZnO", "crystal": "ZnO", "space_group": "P6_3mc", "property": "how much a point defect lowers the lattice thermal conductivity", "of": {"defect": "Fe between the atoms", "charge": 2, "unpaired_electrons": 4, "masses_amu": {"Fe": 55.8}, "1e20_per_cm3_as_percent_of_the_atoms": 0.12}, "series": ["Defects between the atoms in ZnO, at a charge of +2, as scatterers of heat", "Fe between the atoms in ZnO, at each charge, as a scatterer of heat", "Fe between the atoms in different crystals, at a charge of +2, as a scatterer of heat"], "method": {"programs": "VASP 6.6.1 for the forces, phono3py 4.13 for three-phonon scattering and the Boltzmann equation, FourPhonon 1.3 for four-phonon scattering, and our own scripts for the sum over the three lowest branches, isotope scattering (by Tamura's formula), relaxations, force constants and T-matrix", "steps": ["The defect's spin and starting structure were taken from a separate search of ours in VASP, among several structures. By that search's energies in r²SCAN, set against HSE06's band edges, this is its stable charge for Fermi levels from 1.54 to 2.2 eV above the valence-band top, in a gap of 2.54 eV.", "It was relaxed in r²SCAN in supercells of 72 and 192 sites, and from r²SCAN's structure in HSE06 and in PBEsol in 72, each at that method's own lattice constants, in a uniform background charge, with its spin held. Since one k-point can distort a defect in the small supercell, r²SCAN relaxed it there with 3 symmetric ones, and the force that one alone then leaves was taken out of the other two methods' relaxations. Its distances and stretching constants are given for the large supercell in r²SCAN, and for the small one in the other two. ", "In each of those, force constants were calculated for the guest and its first neighbours, and for any far-moved or spin-bearing atoms and their neighbours, by moves of ±0.02 Å, with symmetry used for equivalent atoms. In r²SCAN's small supercell that was done for the nearest 15 atoms, out to about the second neighbours, and every method takes the outer ones' part from there. HSE06 and PBEsol take the change from the small supercell to the large one from r²SCAN. Further out, to about 9 Å, the change in the force constants comes from the defect's strain and the pure crystal's third-order constants.", "Each phonon's rate of scattering is the T-matrix's, which holds to all orders for one defect in an endless crystal (after Mingo and others, 2010). It's averaged over the defect's orientations, multiplied by the concentration, and added to the phonon's other rates. A rate that is given for a frequency is a weighted mean over the phonons within about 12% of it, each scaled to it as the fourth power (or within about 20% and as the square, for the pure crystal's). So near a sharp resonance it can be far from the rate at that very frequency. Mass and bonds interfere, so their separate parts don't add up to the whole. A resonance here is a frequency at which one scattering channel's phase shift rises through an odd multiple of π/2, where that channel scatters as strongly as it can. It may be sharp or very broad, and is counted only if the shift goes on by at least 0.1π before it falls back. The shifts are found with the crystal's spectrum smoothed over about 0.2% of its highest frequency, so a resonance that needs a sharper feature of that spectrum, such as a flat band's edge, isn't counted. In 200 tests on coarser grids of frequencies and wavevectors, 96% gave the same result within 3%. In the others the lowest resonance moved by up to 60%, or was found on only one grid.", "The pure crystal was relaxed in each method, at 0 K and with no thermal expansion. HSE06's was relaxed in r²SCAN with the hybrid's change in the forces and stress added, as found in a supercell of 72 atoms.", "Its harmonic force constants come from moving each atom by ±0.02 Å, in r²SCAN in a supercell of 192 atoms. HSE06's and PBEsol's are those, plus the method's own difference from r²SCAN in 72 atoms. Each supercell has one k-point, away from Γ, and a cutoff of 420 eV. The dipoles' long-range part has VASP's Born charges in PBEsol, and the electronic permittivity in r²SCAN from our DFT code. It's multiplied by 1.09 in HSE06 and 0.88 in PBEsol, as fitted to their distant force constants.", "Its third- and fourth-order constants were fitted to the forces in small, randomly shaken supercells, in r²SCAN and in PBEsol. HSE06 has no fit of its own. It takes r²SCAN's, with the third order multiplied by 0.94, the ratio of the two methods' cubic forces in one shaken supercell.", "The conductivity is the lattice's alone, with three-phonon, four-phonon and natural isotope scattering, and is a mean over directions unless one is named. Relaxation times were summed over a mesh of 10,625 wavevectors, except in the three lowest branches, which our own script summed over 6,000 distinct ones that crowd towards Γ. There the three- and four-phonon rates are interpolated, with the three-phonon ones near Γ calculated on meshes two and four times as fine. For longer waves than were calculated, both are taken to fall as the square of the frequency. What the full solution of the Boltzmann equation adds to the relaxation times' result was taken from a mesh of 2,025 wavevectors, and the tunnelling between branches was added."], "known_error": "This method missed our pass mark against measurements at 300 K. For 11 impurities that give few free carriers, r²SCAN's added thermal resistivity is typically off by a factor of 1.6, either way, where the mark was 1.5. The worst three are off by 2.5 to 3, and the conductivity itself typically by 22%. Of 21 pairs of their samples that differ clearly, 15 are in the right order. A twelfth impurity gave no result. No oxide or interstitial is in that check. It's much worse for dopants that give free carriers. For five in Si, 3C-SiC and GaN, the measured added resistivity is typically four times r²SCAN's, and can be far more, probably because the carriers' own scattering is left out. So these values aren't those of a crystal with that many free carriers. The change in the force constants is cut off beyond the nearest atoms, in every method alike. Against r²SCAN's own forces for a frozen sound wave, on ten dopants, that put the bonds' part of the scattering off by about 10% in the middle of the acoustic band, and by a typical factor of 1.5 (2.7 at worst) at the lowest frequencies tested, either way. Against published calculations of 12 defects, r²SCAN's added resistivity is within 40% for nine. For three shallow dopants it's about two to four times smaller than theirs, which we haven't explained."}, "results": {"r²SCAN": {"mean_conductivity_at_300_K_without_free_carriers_W_per_m_K": {"pure": 45.6, "1e17 per cm³": 45.5, "1e18 per cm³": 44.9, "1e19 per cm³": 40.5, "1e20 per cm³": 24.5, "1e21 per cm³": 8.94}, "defects_per_cm3_that_lower_it_by": {"a tenth": 8.6e+18, "half": 1.2e+20}, "with_1e20_defects_per_cm3": {"fall_at_300_K_percent": 46, "added_thermal_resistivity_at_300_K_m_K_per_kW": 19, "conductivity_at_300_K_with_part_of_the_scattering_W_per_m_K": {"the change of the bonds alone, as if the guest had no mass": 25.0}, "other_conductivities_W_per_m_K": {"across c, at 300 K": {"pure": 44.1, "with_defects": 24.5}, "along c, at 300 K": {"pure": 48.6, "with_defects": 24.5}, "at 200 K": {"pure": 77.9, "with_defects": 33.5}, "at 400 K": {"pure": 31.5, "with_defects": 19.4}, "at 600 K": {"pure": 18.9, "with_defects": 13.5}, "with boundaries that limit free paths to 20 nm, at 300 K": {"pure": 11.0, "with_defects": 8.08}, "with boundaries that limit free paths to 100 nm, at 300 K": {"pure": 22.2, "with_defects": 13.2}, "with boundaries that limit free paths to 1000 nm, at 300 K": {"pure": 36.3, "with_defects": 19.1}}, "below_which_half_of_the_heat_is_carried_by_relaxation_times_at_300_K": {"frequency_THz": {"pure": 2.4}, "free_path_nm": {"pure": 98}}, "mean_scattering_rates_of_phonons_at_300_K_per_ns": {"1.5 THz": {"in_the_pure_crystal": 14}, "2 THz": {"by_the_defects": 51, "in_the_pure_crystal": 22}, "3 THz": {"by_the_defects": 95, "by_their_bonds_alone": 93, "in_the_pure_crystal": 72}, "4 THz": {"by_the_defects": 100, "by_their_bonds_alone": 99, "in_the_pure_crystal": 120}}}, "lowest_resonance": {"frequency_THz": 1.8}, "the_guest's_neighbours": [{"to": "1 O", "distance_Å": 1.87, "stretching_constant_eV_per_Å2": 12.9}, {"to": "2 O", "distance_Å": 2.22, "stretching_constant_eV_per_Å2": 1.2}, {"to": "2 O", "distance_Å": 2.23, "stretching_constant_eV_per_Å2": 1.6}, {"to": "1 Zn", "distance_Å": 2.44, "stretching_constant_eV_per_Å2": 5.2}, {"to": "2 Zn", "distance_Å": 2.57, "stretching_constant_eV_per_Å2": 4.1}], "principal_stiffnesses_against_moving_that_atom_alone_eV_per_Å2": {"Fe": [8.2, 9.3, 18.0]}}, "HSE06": {"mean_conductivity_at_300_K_without_free_carriers_W_per_m_K": {"pure": 51.5, "1e17 per cm³": 51.4, "1e18 per cm³": 50.6, "1e19 per cm³": 44.9, "1e20 per cm³": 26.5, "1e21 per cm³": 9.57}, "defects_per_cm3_that_lower_it_by": {"a tenth": 7.2e+18, "half": 1.1e+20}, "with_1e20_defects_per_cm3": {"fall_at_300_K_percent": 49, "added_thermal_resistivity_at_300_K_m_K_per_kW": 18, "conductivity_at_300_K_with_part_of_the_scattering_W_per_m_K": {"the change of the bonds alone, as if the guest had no mass": 26.9}, "other_conductivities_W_per_m_K": {"across c, at 300 K": {"pure": 50.4, "with_defects": 27.0}, "along c, at 300 K": {"pure": 53.7, "with_defects": 25.5}, "at 200 K": {"pure": 88.8, "with_defects": 36.3}, "at 400 K": {"pure": 35.4, "with_defects": 20.9}, "at 600 K": {"pure": 21.1, "with_defects": 14.6}, "with boundaries that limit free paths to 20 nm, at 300 K": {"pure": 11.0, "with_defects": 8.05}, "with boundaries that limit free paths to 100 nm, at 300 K": {"pure": 22.6, "with_defects": 13.3}, "with boundaries that limit free paths to 1000 nm, at 300 K": {"pure": 39.1, "with_defects": 19.7}}, "below_which_half_of_the_heat_is_carried_by_relaxation_times_at_300_K": {"frequency_THz": {"pure": 2.3}, "free_path_nm": {"pure": 140}}, "mean_scattering_rates_of_phonons_at_300_K_per_ns": {"2 THz": {"by_their_bonds_alone": 72}, "3 THz": {"by_the_defects": 100, "by_their_bonds_alone": 100, "in_the_pure_crystal": 66}, "4 THz": {"by_the_defects": 110, "by_their_bonds_alone": 100, "in_the_pure_crystal": 130}}}, "lowest_resonance": {"frequency_THz": 1.7}, "the_guest's_neighbours": [{"to": "1 O", "distance_Å": 1.89, "stretching_constant_eV_per_Å2": 12.0}, {"to": "2 O", "distance_Å": 2.23, "stretching_constant_eV_per_Å2": 1.0}, {"to": "2 O", "distance_Å": 2.23, "stretching_constant_eV_per_Å2": 1.3}, {"to": "1 Zn", "distance_Å": 2.48, "stretching_constant_eV_per_Å2": 5.1}, {"to": "2 Zn", "distance_Å": 2.57, "stretching_constant_eV_per_Å2": 4.3}], "principal_stiffnesses_against_moving_that_atom_alone_eV_per_Å2": {"Fe": [8.6, 9.9, 17.6]}}, "PBEsol": {"mean_conductivity_at_300_K_without_free_carriers_W_per_m_K": {"pure": 44.0, "1e17 per cm³": 43.9, "1e18 per cm³": 43.3, "1e19 per cm³": 39.4, "1e20 per cm³": 24.8, "1e21 per cm³": 9.36}, "defects_per_cm3_that_lower_it_by": {"a tenth": 9.6e+18, "half": 1.4e+20}, "with_1e20_defects_per_cm3": {"fall_at_300_K_percent": 44, "added_thermal_resistivity_at_300_K_m_K_per_kW": 18, "conductivity_at_300_K_with_part_of_the_scattering_W_per_m_K": {"the change of the bonds alone, as if the guest had no mass": 25.0}, "other_conductivities_W_per_m_K": {"across c, at 300 K": {"pure": 42.8, "with_defects": 24.9}, "along c, at 300 K": {"pure": 46.3, "with_defects": 24.6}, "at 200 K": {"pure": 75.2, "with_defects": 34.3}, "at 400 K": {"pure": 30.4, "with_defects": 19.4}, "at 600 K": {"pure": 17.9, "with_defects": 13.2}, "with boundaries that limit free paths to 20 nm, at 300 K": {"pure": 10.4, "with_defects": 7.69}, "with boundaries that limit free paths to 100 nm, at 300 K": {"pure": 20.8, "with_defects": 12.9}, "with boundaries that limit free paths to 1000 nm, at 300 K": {"pure": 34.5, "with_defects": 19.0}}, "below_which_half_of_the_heat_is_carried_by_relaxation_times_at_300_K": {"frequency_THz": {"pure": 2.2}, "free_path_nm": {"pure": 110}}, "mean_scattering_rates_of_phonons_at_300_K_per_ns": {"1.5 THz": {"in_the_pure_crystal": 13}, "2 THz": {"by_the_defects": 24, "by_their_bonds_alone": 42, "in_the_pure_crystal": 22}, "3 THz": {"by_the_defects": 93, "by_their_bonds_alone": 88, "in_the_pure_crystal": 77}, "4 THz": {"by_the_defects": 95, "by_their_bonds_alone": 93, "in_the_pure_crystal": 120}}}, "lowest_resonance": {"frequency_THz": 1.6}, "the_guest's_neighbours": [{"to": "1 O", "distance_Å": 1.85, "stretching_constant_eV_per_Å2": 12.8}, {"to": "2 O", "distance_Å": 2.22, "stretching_constant_eV_per_Å2": 0.8}, {"to": "2 O", "distance_Å": 2.24, "stretching_constant_eV_per_Å2": 1.1}, {"to": "1 Zn", "distance_Å": 2.42, "stretching_constant_eV_per_Å2": 5.5}, {"to": "2 Zn", "distance_Å": 2.57, "stretching_constant_eV_per_Å2": 3.7}], "principal_stiffnesses_against_moving_that_atom_alone_eV_per_Å2": {"Fe": [7.5, 8.3, 17.6]}}}, "structure": {"host": {"cell_in_Å": {"r²SCAN": {"a": 3.241, "c": 5.22}, "HSE06": {"a": 3.255, "c": 5.244}, "PBEsol": {"a": 3.236, "c": 5.225}}, "sites_in_r²SCAN": [["Zn", "2b", 0.3333, 0.6667, -0.0003], ["O", "2b", 0.3333, 0.6667, 0.3793]], "starting_structure": "a measured one from the Crystallography Open Database"}, "the_guest's_place_in_r²SCAN_as_fractions_of_the_cell": [0.154, 0.077, 0.68], "nearby_atoms_in_r²SCAN_in_Å_from_the_guest_with_x_along_a_and_y_in_the_plane_of_a_and_b": [["Fe", 0.0, 0.0, 0.0], ["O", 1.19, 0.68, 1.27], ["O", -0.41, 1.57, -1.53], ["O", -1.88, 0.7, 0.97], ["O", -0.33, -1.98, 0.97], ["O", 1.15, -1.14, -1.53], ["Zn", 1.42, 0.82, -1.81], ["Zn", -2.22, 0.75, -1.06], ["Zn", -0.46, -2.3, -1.06], ["Zn", -0.42, 1.81, 1.88], ["Zn", 1.36, -1.27, 1.88], ["O", -1.99, -1.15, -1.54], ["Zn", -2.03, -1.17, 1.73]]}, "notes": {"on all the methods": ["These values are for this defect alone, spread at random, with no clusters or precipitates. The higher concentrations may be far more than the crystal can dissolve.", "A charged defect comes with free carriers or with other defects that balance its charge, and their own scattering is left out, as is any heat that carriers conduct. For a shallow dopant, the free carriers can scatter more than the dopant does.", "The charge's pull on the ions is included only within the supercell. In 16 tests in r²SCAN, carrying it on to 11 Å by Coulomb's law typically raised the added resistivity by about 10% (from −4 to +21%), so it's probably a little low here, unless other charges screen that pull. The rates at the lowest frequencies typically rose by half, and at most nearly threefold, while some others fell. In 56 more tests it moved the lowest resonance by over 10% in about a tenth, and at most by a factor of two.", "Scattering by the defect's spin, or by its hopping between equivalent distortions, is left out.", "Spin–orbit coupling is left out.", "In r²SCAN, the added resistivity at 1e20 per cm³ changes by 4.2% without the finest mesh of wavevectors, by relaxation times, and by 0.12% if the second neighbours' own force constants come from the strain alone.", "The pure crystal's own force constants and scattering rates were calculated once beforehand, in 715 core-hours, which the runs below leave out.", "VASP prints its BRMIX warning once in a charged cell's first, rough run, since that starts from neutral atoms' density. That one is harmless."], "on PBEsol": ["Its highest filled level lies only 0.30 eV below the lowest empty one of that spin. The force constants are sensitive to that gap, and phonons may also scatter by exciting the electrons, which is left out."]}, "run_times": ["r²SCAN relaxation in VASP, 6 runs (73 to 193 atoms): 745 to 7,462 s each on 32 vCPUs (AMD EPYC, Intel Xeon).", "r²SCAN relaxation in VASP (73 atoms): 552 s on 16 vCPUs (AMD EPYC).", "r²SCAN force constants in VASP, 11 runs (73 atoms): 1,254 to 3,279 s each on 16 vCPUs (AMD EPYC, Intel Xeon).", "the change in the force constants, and the supercell's stability, 8 runs: 1 to 2 s each on 4 vCPUs (AMD EPYC, Intel Xeon).", "r²SCAN force constants in VASP, 9 runs (193 atoms): 10,700 to 19,180 s each on 32 vCPUs (AMD EPYC, Intel Xeon).", "the T-matrix, and the Boltzmann equation in phono3py, 3 runs: 188 to 205 s each on 16 vCPUs (Intel Xeon).", "the scattering's phase shifts, for any resonances, 3 runs: 60 to 73 s each on 16 vCPUs (AMD EPYC, Intel Xeon).", "HSE06 relaxation in VASP, 2 runs (73 atoms): 1,045 to 2,800 s each on 32 vCPUs (AMD EPYC, Intel Xeon).", "HSE06 single point, with the orbitals' phases, in VASP (73 atoms): 1,183 s on 32 vCPUs (Intel Xeon).", "HSE06 force constants in VASP, 9 runs (73 atoms): 3,745 to 10,184 s each on 32 vCPUs (AMD EPYC, Intel Xeon).", "PBEsol relaxation in VASP (73 atoms): 863 s on 16 vCPUs (Intel Xeon).", "PBEsol force constants in VASP, 3 runs (73 atoms): 845 to 3,159 s each on 16 vCPUs (AMD EPYC, Intel Xeon)."]}